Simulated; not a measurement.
{"subject": "Diffusion of one Pb adatom on monolayer 1T-ZrS₂", "series": ["Adatoms on monolayer 1T-ZrS₂, in which the adatom changes", "Pb adatoms on free-standing monolayers, in which the monolayer changes"], "substrate": "The cell has Zr₁₆S₃₂ and one adatom, in 14.71 × 14.71 Å at 60°, and is 18.4 Å high. The sheet is free-standing, with no atom held, and its unstrained r²SCAN+rVV10 lattice constant is 3.678 Å. The clean slab was relaxed in each semilocal method, also from one random shake, which found nothing lower by over 0.02 eV.", "method": {"r²SCAN+rVV10": "Plane-wave PAW in the DFT code, with a cutoff of 450 eV (the middle of a smooth one), 2 × 2 k-points centred on Γ, Gaussian smearing of 0.01 eV extrapolated to zero, and a dipole correction. Spin is collinear, with a free moment. Each site and saddle is converged to 0.03 eV/Å on DFT's own forces, and each saddle's DFT curvature along its path is negative or nearly zero, unless a doubt says otherwise. Forces had an SCF tolerance of 1e-6 eV an atom, which is looser than the default. Each energy had the default, and the program's search for lower electronic states.", "rev-vdW-DF2": "Converged in the same way at its own lattice constant (-0.4%), with a cutoff of 420 eV. Its points began at r²SCAN+rVV10's, and it had no search of its own for other sites or paths.", "PBEsol": "Converged in the same way at its own lattice constant (-1.2%), with a cutoff of 420 eV. Its points began at r²SCAN+rVV10's, and it had no search of its own for other sites or paths.", "HSE06+D3(BJ)": "Single points on r²SCAN+rVV10's structures, at 420 eV, with the search for lower electronic states. D3 has its published weights, under which its coefficients can jump along a path, so the barriers are HSE06's without it. Only each route's highest saddle was repeated.", "search": "The learned potential PET-MAD-S v1.6.0 and then PET-OMat-S v1.0.0, corrected to this case's 14 r²SCAN+rVV10 points, proposed the structures. From 8 unlike places it found 2 sites and traced 2 paths between sites. Exchange with the surface's atoms isn't covered. Every energy here is DFT's, but which sites a saddle joins, and the stability of each point in other directions, rest on that corrected potential.", "left_out": "The energies have no zero-point or thermal part, and no spin–orbit coupling. The cell is neutral, and the surface has no defects but those named."}, "known_errors": ["Against 87 measured barriers on flat faces, mostly of metals, r²SCAN+rVV10's median error is 26% (0.08 eV), more often too high than too low, which misses our mark of 20%. Between cases that share an adatom or a substrate and differ by over 0.1 eV, it has the right order in 169 of 186 pairs, with a mean error of 47% of the mean difference. The measurements have errors too, and those of different laboratories sometimes differ severalfold. Only 9 of them aren't on metals (Ge(001), Si(001), TiO2(110), graphene), and there the median error is 31% (0.09 eV), or 26% in PBEsol.", "Against 26 measured adsorption energies of metal atoms, nearly all on metals, r²SCAN+rVV10's median error is 26% (0.53 eV; always guessing the measured median gives 15%), and it binds too strongly in 21. That misses our mark of 10%.", "A harder search from other starts, begun on another potential, was made for 10 random cases of this sort. It changed 1 of 8 barriers by over 0.03 eV (+0.03 eV), and 1 more had a value in only one of the searches. Rearranged structures are only met by chance, and it met one over 0.1 eV below the usual search's lowest in none of those cases. In one its lowest site was 0.4 eV (15%) higher.", "In 5 random cases on sheets, a wider cell changed barriers by a mean of 0.01 eV (2% of their mean size) and at most 0.02 eV, and adsorption energies by a mean of 0.03 eV (1% of their mean size) and at most 0.08 eV. In 1 case the larger cell gave no barrier."], "meanings": "An adsorption energy is from the clean slab and the free atom, and is negative where the atom binds. A barrier for hopping is the highest saddle on the lowest route that was found from the adatom's lowest site to a copy of it, less that site's energy. A structure counts as rearranged, and not as a site, if an atom of the slab has left its place, or if the adatom lies over 2 Å below where it would touch the slab from above (by covalent radii).", "doubts": ["Some of these results are doubtful; see the notes after them."], "energies_eV": {"barrier for hopping, in the easiest direction": {"r²SCAN+rVV10": 0.406, "rev-vdW-DF2": 0.381, "PBEsol": 0.418, "HSE06": 0.41}, "adsorption energy": {"r²SCAN+rVV10": -2.374, "rev-vdW-DF2": -2.677, "PBEsol": -2.968, "HSE06+D3(BJ)": -2.332}}, "agreement_between_methods": ["The barrier for hopping spans 0.037 eV among these 4 methods, or 9% of their mean size.", "The adsorption energy spans 0.636 eV among these 4 methods, or 25% of their mean size.", "They agree on the sign of each energy that more than one of them gives."], "rates_per_second": {"about": "At 25, 100, 250 and 400 °C, for crossing one copy of that saddle from the site that its barrier counts from, by transition-state theory with no tunnelling or recrossing. Every method takes r²SCAN+rVV10's prefactors, which treat the adatom alone, on a held slab, as a quantum harmonic oscillator. The prefactors haven't been checked against measurements, and an error of 0.1 eV in a barrier changes a rate 49-fold at 25 °C and 5.6-fold at 400 °C.", "hopping, in the easiest direction": {"prefactor": "1.7e12, 1.7e12, 1.7e12, 1.7e12 (from vibrations of 2.0, 2.0 and 3.3 THz at the site, and 2.5 and 3.1 THz across the saddle)", "r²SCAN+rVV10": "2.4e5, 5.7e6, 2.1e8, 1.6e9", "rev-vdW-DF2": "6.3e5, 1.2e7, 3.7e8, 2.4e9", "PBEsol": "1.5e5, 3.9e6, 1.6e8, 1.3e9", "HSE06": "2.0e5, 5.0e6, 1.9e8, 1.5e9", "fastest_over_slowest": "4.2, 3.2, 2.3, 1.9"}}, "routes_in_r²SCAN+rVV10": {"barrier for hopping, in the easiest direction": "Routes of this height span the whole plane. On the corrected potential one of them has 2 moves, of 2.1 and 2.1 Å, and advances by (-1.8, 3.2) Å."}, "sites_and_saddles_in_r²SCAN+rVV10": {"lowest site": {"place": "the site above Zr", "nearest_neighbours_A": "3 S at 2.69, 1 Zr at 3.46", "height_over_the_clean_slab's_outermost_atom_A": 1.67, "most_displaced_atom_of_the_slab": "Zr, by 0.35 Å", "adatom's_Bader_charge_e": 1.08, "adatom's_Hirshfeld_moment_muB": 0.02, "cell's_moment_muB": 0.5, "atoms_around_the_adatom_A": "Pb 0.00 0.00 0.00; S 0.00 -2.06 -1.73; S -1.79 1.03 -1.73; S 1.79 1.03 -1.73; Zr 0.00 0.00 -3.46; S 0.00 4.20 -1.64; S 3.63 -2.10 -1.64; S -3.64 -2.10 -1.64"}, "saddle of the hop": {"energy_over_the_lowest_site_eV": 0.406, "place": "0.9 Å from the site above a chalcogen of the lower plane", "nearest_neighbours_A": "2 S at 2.60, 1 S at 3.39, 1 S at 3.63, 1 Zr at 3.65", "height_over_the_clean_slab's_outermost_atom_A": 1.73, "most_displaced_atom_of_the_slab": "Zr, by 0.26 Å", "adatom's_Bader_charge_e": 1.09, "adatom's_Hirshfeld_moment_muB": 0.0, "adatom's_rough_share_of_the_motion_along_the_path": 0.91, "atoms_around_the_adatom_A": "Pb 0.00 0.00 0.00; S 1.85 -0.14 -1.82; S -1.85 -0.14 -1.83; S 0.00 2.92 -1.72; S 0.00 -3.20 -1.72; Zr 0.00 -1.27 -3.43"}, "other site 1": {"energy_over_the_lowest_site_eV": 0.128, "place": "the site above a chalcogen of the lower plane", "nearest_neighbours_A": "3 S at 2.68, 3 Zr at 3.91", "height_over_the_clean_slab's_outermost_atom_A": 1.66, "most_displaced_atom_of_the_slab": "Zr, by 0.17 Å", "adatom's_Bader_charge_e": 1.14, "adatom's_Hirshfeld_moment_muB": 0.0, "cell's_moment_muB": 0.5, "atoms_around_the_adatom_A": "Pb 0.00 0.00 0.00; S 1.82 -1.05 -1.66; S 0.00 2.10 -1.66; S -1.82 -1.05 -1.66; Zr 0.00 -2.18 -3.25; Zr -1.89 1.09 -3.25; Zr 1.89 1.09 -3.25"}}, "clean_surface": {"band_edges_on_a_Γ_centred_3x3_mesh_from_the_vacuum_eV": {"r²SCAN+rVV10": [-6.8, -5.26], "HSE06+D3(BJ)": [-7.11, -5.08]}, "the_same_at_the_k_points_of_the_adatom's_runs,_which_can_miss_the_edges": {"r²SCAN+rVV10": [-6.8, -5.27], "HSE06+D3(BJ)": [-7.11, -5.08]}}, "free_atom": {"moment_muB": {"r²SCAN+rVV10": 2.0, "rev-vdW-DF2": 2.0, "PBEsol": 2.0, "HSE06+D3(BJ)": 2.0}, "has_fractional_occupations_in": ["rev-vdW-DF2", "PBEsol"]}, "notes_on_the_results": {"doubts": ["In r²SCAN+rVV10 the lowest site, saddle of the hop and other site 1 have partly filled or nearly touching levels, so the energy and moment there may depend on the cell and the k-mesh, and no polaron was sought.", "For the lowest site and saddle of the hop, the program warned in HSE06+D3(BJ) of excitonic instability.", "For the lowest site, the program warned in HSE06+D3(BJ) that the state's uneven filling of the k-points may be an artefact of exact exchange.", "In HSE06+D3(BJ) the lowest site and saddle of the hop have partly filled or nearly touching levels, so the energy and moment there may depend on the cell and the k-mesh, and no polaron was sought."]}, "run_times": ["r²SCAN+rVV10 scan of a sheet's lattice constant in the DFT code (3 atoms): 15 s on 8 vCPUs (AMD EPYC).", "r²SCAN+rVV10 relaxation of a clean slab (48 atoms): 91 s on 16 vCPUs (AMD EPYC).", "search for sites and paths on the learned potential PET-MAD-S v1.6.0 (49 atoms): 48 s on 8 vCPUs (AMD EPYC).", "r²SCAN+rVV10 single points that steer the search in the DFT code, 4 runs (49 atoms): 13 to 16 s each on one H100.", "search for sites and paths on the learned potential PET-OMat-S v1.0.0, corrected to the DFT points so far, 3 runs (49 atoms): 54 to 89 s each on 8 vCPUs (Intel Xeon).", "r²SCAN+rVV10 points that settle a minimum, and its search for lower states, in the DFT code, 2 runs (49 atoms): 31 to 34 s each on one H100.", "r²SCAN+rVV10 points that settle a saddle, and its search for lower states, in the DFT code (49 atoms): 34 s on one H100.", "r²SCAN+rVV10 single point of a clean slab, with the search for lower states, in the DFT code (48 atoms): 91 s on 16 vCPUs (AMD EPYC).", "r²SCAN+rVV10 states of a free atom in the DFT code (1 atoms): 122 s on 8 vCPUs (AMD EPYC).", "r²SCAN+rVV10 single point of a clean slab, for its band edges, in the DFT code (48 atoms): 8 s on one H200.", "r²SCAN+rVV10 single points for the adatom's vibrations in the DFT code, 2 runs (49 atoms): 20 to 23 s each on one H100.", "rev-vdW-DF2 scan of a sheet's lattice constant in the DFT code (3 atoms): 20 s on 8 vCPUs (AMD EPYC).", "rev-vdW-DF2 relaxation of a clean slab, 2 runs (48 atoms): 13 to 60 s each on 16 vCPUs (AMD EPYC).", "rev-vdW-DF2 single point of a clean slab, with the search for lower states, in the DFT code (48 atoms): 45 s on 16 vCPUs (AMD EPYC).", "rev-vdW-DF2 states of a free atom in the DFT code (1 atoms): 44 s on 8 vCPUs (AMD EPYC).", "rev-vdW-DF2 points that settle a minimum, and its search for lower states, in the DFT code, 2 runs (49 atoms): 28 to 63 s each on one H100.", "rev-vdW-DF2 points that settle a saddle, and its search for lower states, in the DFT code (49 atoms): 70 s on one H100.", "PBEsol scan of a sheet's lattice constant in the DFT code (3 atoms): 11 s on 8 vCPUs (AMD EPYC).", "PBEsol relaxation of a clean slab, 2 runs (48 atoms): 12 to 39 s each on 16 vCPUs (AMD EPYC).", "PBEsol single point of a clean slab, with the search for lower states, in the DFT code (48 atoms): 30 s on 16 vCPUs (AMD EPYC).", "PBEsol states of a free atom in the DFT code (1 atoms): 67 s on 8 vCPUs (AMD EPYC).", "PBEsol points that settle a minimum, and its search for lower states, in the DFT code, 2 runs (49 atoms): 22 to 28 s each on one H100.", "PBEsol points that settle a saddle, and its search for lower states, in the DFT code (49 atoms): 29 s on one H100.", "HSE06+D3(BJ) single point of a clean slab, with the search for lower states, in the DFT code (48 atoms): 27 s on one H200.", "HSE06+D3(BJ) states of a free atom in the DFT code (1 atoms): 391 s on 8 vCPUs (Intel Xeon).", "HSE06+D3(BJ) single point of a clean slab, for its band edges, in the DFT code (48 atoms): 14 s on one H200.", "HSE06+D3(BJ) single points, with the search for lower states, in the DFT code (49 atoms): 48 s on one H100."]}